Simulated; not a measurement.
{"material": "P6₃/mmc Ti₂AlN(0001) on P6/mmm SrAg₅(0001)", "family": "joints between two conductors", "design": {"substrate": "SrAg5", "film": "Ti2AlN", "fit": 1}, "method": "One abrupt interface between two stoichiometric slabs in vacuum, at 0 K, with the film strained to the substrate. Indices are on the axes of each space group's standard setting. Each crystal was relaxed beforehand in r²SCAN+rVV10 in VASP. The learned potential PET-MAD ranked its faces and endings, and with D3 chose the arrangement, and but for magnetic metals and some other magnets set the film's thinning and inner displacements and each slab's far face, which DFT holds as they are. r²SCAN+rVV10 in our DFT code (PAW, 480 eV, dipole correction) relaxed up to 6 Å on each side of the interface, and the same atoms of each slab alone, for up to three pairs of endings. The values are those of the pair with the highest work of separation less the cost of its two cuts, which is the potential's less what the bare slabs gain in DFT.", "check_against_measurements": {"summary": "The works were compared with published values for 30 pairs. The 6 pairs of solid elements, whose values rest on estimated surface energies, were 0.27 J/m² off (root mean square), but the 24 of a metal on a carbide, nitride or boride, mostly measured as liquid drops and then raised by 28% (the median by which the solid metals' calculated surface energies exceed their liquids' measured surface tensions), were 1.3 J/m² too high on average, and their differences hardly beat predicting none (1.15 against 1.26 J/m²). The work functions of 41 faces, nearly all of elements, were 0.31 eV off, and 0.11 eV too low on average. Works between other compounds, and the distance, are unchecked. About a fifth of the library was added after this comparison: most of its magnets, ordered alloys and semimetals, every crystal of over 24 atoms, and those with Pr, Nd or a noble gas.", "properties": {"work of separation": {"bar": "missed, with an error in a change of 1.18 J/m², against a bar of 0.45 and 1.44 for predicting no change", "least_change_taken_as_resolved": "1.45 J/m²"}, "contact potential": {"bar": "missed, with an error in a change of 0.41 eV, against a bar of 0.30 and 0.82 for predicting no change", "least_change_taken_as_resolved": "0.45 eV"}}}, "warnings": ["Nothing tests how far the two crystals would react in time, or whether this interface could be grown. Other faces, endings or oxygen contents can give very different values."], "substrate": {"formula": "SrAg5", "space_group": "P6/mmm", "lattice_lengths_A": [5.697, 5.697, 4.548], "face": "(0001)", "cells_in_the_ending": 1, "outer_planes_before_relaxing": "Ag₃, SrAg₂ at 2.3 Å", "on_the_relaxed_bare_face": "each element's outermost atom lies at a depth of 0.0 Å for Ag and 2.1 Å for Sr", "bare_work_function_eV": 4.18}, "film": {"formula": "Ti2AlN", "space_group": "P6_3/mmc", "lattice_lengths_A": [2.975, 2.975, 13.605], "face": "(0001)", "cells_in_the_ending": 1, "outer_planes_before_relaxing": "Ti, N at 1.2 Å, Ti at 2.3 Å", "on_the_relaxed_bare_face": "each element's outermost atom lies at a depth of 0.0 Å for Ti, 1.2 Å for N and 4.7 Å for Al", "note": "The lattice lengths are the unstrained crystal's, and the bare levels the strained film's.", "bare_work_function_eV": 4.97}, "fit": "4 cells of Ti₂AlN(0001) on 1 of SrAg₅(0001), with [2-1-10] along [11-20], in 28.1 Å² and 50 atoms; the film is strained by −4.3% and −4.3% in the plane and +2.5% along its normal", "values": {"work_of_separation_J_per_m2": 3.23, "shortest_distance_across_A": 2.84, "contact_potential_eV": 0.79}, "standard_errors": {}, "definitions": {"work_of_separation_J_per_m2": "The energy to part the interface into two relaxed slabs, with the film still strained.", "shortest_distance_across_A": "The shortest distance between an atom of the substrate and one of the film.", "contact_potential_eV": "The film's work function less the substrate's, on the bare faces that join."}, "search": ["the learned potential PET-MAD, with D3's dispersion, relaxed 32 placings of 4 pairs of endings, and has a work of separation of 3.61 J/m² for this one", "SrAg₅ ends, before relaxing and in one cell of its face, in Ag₃, SrAg₂ at 2.3 Å", "Ti₂AlN ends, before relaxing and in one cell of its face, in Ti, N at 1.2 Å, Ti at 2.3 Å"], "other_endings": ["in the same DFT with SrAg₅ ending in SrAg₂, Ag₃ at 2.3 Å, which ranks 0.36 J/m² behind: contact potential +1.28 eV and work of separation 2.86 J/m², with a bare work function of 3.68 eV for SrAg₅ and Ti–Ag nearest across (its joined cell's furthest atom, of Sr, moved 0.50 Å)", "in the same DFT with Ti₂AlN ending in Al, Ti at 2.2 Å, which ranks 0.92 J/m² behind: contact potential −0.12 eV and work of separation 2.35 J/m², with a bare work function of 4.05 eV for Ti₂AlN and Al–Ag nearest across (its joined cell's furthest atom, of Sr, moved 0.25 Å)"], "bonding": "shortest distance across 2.84 Å (Ti–Ag, the film's atom first); contacts within 1.17 times their covalent radii and 0.7 Å of both atoms' shortest: Ti–Ag 32.0 per nm² at 2.84–2.85 Å", "structure": {"cell_A": [[5.697, 0.0, 0.0], [-2.848, 4.934, 0.0], [0.0, 0.0, 38.4]], "symbols": "Sr Ag Ag Ag Ag Ag Sr Ag Ag Ag Ag Ag Sr Ag Ag Ag Ag Ag Al Ti N Ti Al Ti N Ti Al Ti N Ti Al Ti N Ti Al Ti N Ti Al Ti N Ti Al Ti N Ti Al Ti N Ti", "substrate_atoms": 18, "positions_from_the_learned_potential_A": [[0.0, 0.0, 6.81], [-0.0, 3.29, 6.57], [2.85, 1.65, 6.57], [4.27, 2.47, 8.88], [-0.0, 4.93, 8.88], [1.42, 2.47, 8.88], [0.0, 0.0, 11.16], [-0.0, 3.29, 11.16], [2.85, 1.64, 11.16], [4.27, 2.47, 13.43], [0.0, 4.93, 13.43], [1.43, 2.46, 13.43], [-2.84, 4.92, 15.85], [0.0, 3.28, 15.69], [2.85, 1.64, 15.69], [4.27, 2.45, 17.96], [0.0, 4.93, 17.96], [1.43, 2.45, 17.96], [0.0, 4.92, 31.83], [-1.42, 4.1, 29.58], [1.43, 0.81, 28.37], [0.0, 4.92, 27.17], [-1.42, 4.1, 24.92], [0.0, 4.92, 22.66], [1.42, 0.81, 21.49], [-1.43, 4.11, 20.28], [2.85, 4.92, 31.83], [1.43, 4.1, 29.58], [4.27, 0.81, 28.37], [2.85, 4.92, 27.17], [1.43, 4.1, 24.92], [2.85, 4.92, 22.66], [4.27, 0.81, 21.49], [1.44, 4.11, 20.28], [1.43, 2.45, 31.83], [0.0, 1.63, 29.58], [0.0, 3.28, 28.37], [1.43, 2.46, 27.17], [0.0, 1.64, 24.92], [1.42, 2.46, 22.66], [0.0, 3.28, 21.45], [0.0, 1.62, 20.28], [4.28, 2.45, 31.83], [2.85, 1.63, 29.58], [2.85, 3.28, 28.37], [4.27, 2.46, 27.17], [2.85, 1.64, 24.92], [-1.42, 2.46, 22.66], [2.85, 3.28, 21.49], [2.85, 1.63, 20.3]], "relaxed_positions_A": [[0.0, 0.0, 6.81], [-0.0, 3.29, 6.57], [2.85, 1.65, 6.57], [4.27, 2.47, 8.88], [-0.0, 4.93, 8.88], [1.42, 2.47, 8.88], [0.0, 0.0, 11.16], [0.0, 3.29, 11.16], [2.85, 1.64, 11.16], [4.27, 2.47, 13.42], [-0.0, 4.93, 13.42], [1.42, 2.47, 13.42], [-2.85, 4.93, 16.06], [-0.0, 3.29, 15.68], [2.84, 1.64, 15.66], [4.27, 2.46, 17.96], [0.0, 4.94, 17.96], [1.43, 2.46, 17.96], [-0.0, 4.92, 31.87], [-1.43, 4.1, 29.61], [1.42, 0.82, 28.4], [-0.0, 4.93, 27.2], [-1.43, 4.11, 24.95], [0.0, 4.92, 22.67], [1.42, 0.81, 21.47], [-1.44, 4.11, 20.27], [2.85, 4.92, 31.87], [1.42, 4.1, 29.61], [4.27, 0.82, 28.4], [2.84, 4.93, 27.2], [1.42, 4.11, 24.95], [2.85, 4.93, 22.68], [4.27, 0.81, 21.47], [1.44, 4.11, 20.27], [1.42, 2.46, 31.87], [-0.0, 1.64, 29.61], [-0.0, 3.28, 28.4], [1.42, 2.46, 27.2], [-0.0, 1.64, 24.95], [1.42, 2.46, 22.67], [-0.0, 3.28, 21.45], [0.0, 1.62, 20.27], [4.27, 2.46, 31.87], [2.85, 1.64, 29.61], [2.84, 3.28, 28.4], [4.27, 2.46, 27.2], [2.85, 1.64, 24.95], [-1.42, 2.46, 22.67], [2.85, 3.28, 21.47], [2.85, 1.64, 20.29]], "largest_force_eV_per_A": 0.023}, "run_times": ["structure search with the learned potential PET-MAD and D3 (50 atoms): 105 s on 16 vCPUs (AMD EPYC).", "r²SCAN+rVV10 relaxation of a slab in our DFT code, 7 runs (18 to 50 atoms): 19 to 100 s each on 16 vCPUs (AMD EPYC).", "r²SCAN+rVV10 single point of a slab in our DFT code, 7 runs (18 to 50 atoms): 25 to 289 s each on 16 vCPUs (AMD EPYC)."]}